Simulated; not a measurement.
{"formula": "La2ZnPtO6", "space_group": "P2_1/c", "property": "vacancy", "of": {"defect": "O vacancy", "site": ["O", "4e", 0.2553, 0.7037, 0.0464], "charge": 0}, "method": {"name": "r²SCAN supercell, relaxed in a fixed cell", "program": "dft", "known_error": "In 25 pure metals the vacancy's energy was 0.3 eV from the measured one on average and up to 1.1 eV off, and O's in twelve oxides 0.8 eV and up to 1.9; no alloy or metallic compound was checked, and of magnetic compounds only two oxides, whose O vacancies were 0.3 and 0.9 eV too high."}, "notes": ["It is in a supercell of 80 atoms that repeats every 11.2 Å.", "In the compound the chemical potential of O is at most its element's, and wherever it is lower, the vacancy costs less by as much.", "Only the neutral defect was calculated, though in a crystal with a gap a charged one may cost less.", "An element's sites are numbered in the order in which the structure lists them.", "The values leave out spin–orbit coupling.", "The remaining notes are on the crystal's structure and ground state.", "The gap of an oxide of Zn, Cd, In or tetravalent Sn in r²SCAN is often half the real one."], "values": {"formation_energy_with_its_atom_put_in_its_element_eV": 3.02, "the_same_with_no_atom_moved_eV": 4.02, "element_as": "O₂ molecules", "change_of_net_moment_muB": 0.0}, "structure": {"cell": {"a": 5.591, "b": 5.7, "c": 9.703, "beta": 125.19}, "sites": [["La", "4e", 0.2607, 0.0494, 0.7495], ["Zn", "2a", 0, 0, 0], ["Pt", "2d", 0.5, 0, 0.5], ["O", "4e", 0.1648, 0.0213, 0.2525], ["O", "4e", 0.2553, 0.7037, 0.0464], ["O", "4e", 0.3462, 0.2106, 0.0475]], "relaxed_in": "r²SCAN", "starting_structure": "a calculated one from the Open Quantum Materials Database"}, "ground_state": {"method": "r²SCAN", "program": "dft", "energy_above_hull_meV_per_atom": 0, "magnetic_order": "none"}, "notes_on_the_results": {"notes": ["Of the sites that DFT relaxed, the cheapest is O2.", "Relaxing moves the nearest atoms: 1 Pt by 0.26 Å inwards; 1 Zn by 0.14 Å outwards; 1 La by 0.03 Å outwards.", "The crystal's gap in r²SCAN is 2.10 eV, and the vacancy leaves no level deep in it, and no free electrons or holes. Its filled levels lie in the valence band or near it, so any electrons that it frees lie that low, which doesn't rule out a deep donor.", "A learned potential (PET-OMat) gave DFT its first guesses, and found no other low minimum by pushing the atoms around this vacancy. Also relaxed: O3, 0.01 eV higher (its largest move is Pt's 0.30 Å); O1, 0.01 eV higher (its largest move is Pt's 0.27 Å)."]}, "run_times": {"this_property": ["The learned potential PET-OMat, relaxations of a supercell with a vacancy (79 atoms, 3 defect positions): 38 s on 16 vCPUs (Intel Xeon).", "r²SCAN relaxation in a fixed cell, 4 runs (6 k-points): from 33 s to 39 s (both of those: 79 atoms, 6 steps) on 16 vCPUs (AMD EPYC), summing to 2.4 min.", "r²SCAN single point, 12 runs (79 atoms): from 15 s (6 k-points) to 54 s (16 k-points) on 16 vCPUs (AMD EPYC), summing to 7.6 min.", "r²SCAN single point, 2 runs (20 atoms): 13 s (24 k-points) and 20 s (64 k-points) on 4 vCPUs (AMD EPYC).", "Together these used 2.9 vCPU-hours.", "Its runs, timed or not, include those on the perfect crystal, but not any shared ones behind its element's energy."]}}